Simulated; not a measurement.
{"formula": "YCu2Al2", "space_group": "I4/mmm", "property": "Bader charges", "method": {"name": "r²SCAN, with Bader's analysis of the density", "program": "our DFT code", "known_error": "In our tests on over 100 crystals, our DFT code's and VASP's mean charges of an element differed by 0.01 e in the median, and by about 0.3 e at most, in perchlorates, where our DFT code's match a calculation with all the electrons."}, "notes": ["A Bader charge is not an oxidation state: in a salt it's usually smaller, and in an alloy it also counts how the atoms share the space.", "Our own script averages the atoms' charges, and gives any maximum of the density on a bond between two like atoms of a non-metal or metalloid to those atoms.", "Electrons between the atoms, as in an electride, count as an atom's unless the density has a maximum there."], "structure": {"cell": {"a": 4.032, "c": 10.496}, "sites": [["Y", "2a", 0, 0, 0], ["Cu", "4e", 0, 0, 0.386], ["Al", "4d", 0, 0.5, 0.25]], "relaxed_in": "r²SCAN", "starting_structure": "a calculated one from the Alexandria database"}, "values": {"mean_charges_e": {"Y": 1.72, "Cu": -2.0, "Al": 1.14}, "mean_basin_volumes_Å3": {"Y": 15.9, "Cu": 23.6, "Al": 11.1}}, "ground_state": {"method": "r²SCAN", "program": "our DFT code", "energy_above_hull_meV_per_atom": 24, "magnetic_order": "none"}, "run_times": {"this_property": ["Our DFT code, r²SCAN single point with Bader charges (5 atoms, 972 k-points): 11 s on 4 vCPUs (AMD EPYC)."]}}